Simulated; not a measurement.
{"formula": "RuRh5Pt6", "space_group": "Immm", "property": "relaxed structure and formation energy", "method": {"name": "r²SCAN", "program": "dft", "known_error": "On alloys and other crystals with few anions or none in our tests, it missed measured formation enthalpies by 0.05 eV per atom and volumes by 1.5% on average. Its competing phases and elements may have used any of our builds. Put on one zero, their energies agreed within 0.13 meV per atom in nine of ten, but about one magnetic run in fifty ended in another state."}, "notes": ["A learned potential took the relaxation's first steps, and DFT finished it. No distortion of lower symmetry was looked for, except any that an order of spins or orbitals brings, so the crystal may be unstable against one.", "The values with spin–orbit coupling rest on a further run, with no atom moved and the spins started along c. All the others leave it out.", "The hull is built from a list of measured and predicted phases of these elements, in the same method. Most of those were relaxed by a learned potential and then loosely by DFT, which in a few left the potential's cell as it was.", "In our tests the cohesive energies of 22 transition metals missed by 0.4 eV per atom on average, and a compound carries its elements' errors in proportion.", "The states at the Fermi level are averaged over about 0.1 eV.", "A label such as Rh1 counts that element's sites, in the structure's order.", "The formation energy is relative to hcp Ru, fcc Rh and fcc Pt.", "Our list of phases has no other structure of this formula, so none was compared.", "The magnetic orders were compared without spin–orbit coupling, which is strong on Ru, and can change which is lowest.", "r²SCAN can give a metal moments that are too large, or that the real one lacks, and can choose the wrong order."], "values": {"formation_energy_eV_per_atom": -0.012, "energy_above_hull_meV_per_atom": 21, "cohesive_energy_eV_per_atom": 5.64, "band_gap_eV": 0.0, "states_at_fermi_level_per_eV_per_atom": 1.32, "unenhanced_sommerfeld_coefficient_mJ_per_K2_per_mol_of_atoms": 3.1, "density_g_per_cm3": 17.02, "volume_Å3_per_atom": 14.52, "magnetic_order": "antiferromagnetic", "kind_of_order_is_decided_in_this_method": true, "net_moment_μB_per_formula_unit": 0.0, "formation_energy_with_spin_orbit_eV_per_atom": -0.016, "band_gap_with_spin_orbit_eV": 0.0, "states_at_fermi_level_with_spin_orbit_per_eV_per_atom": 1.34, "dimensions_of_bonding": 3, "is_polar": false, "nearest_neighbours_Å": {"Rh–Pt": 2.71, "Rh–Rh": 2.72, "Ru–Rh": 2.72}, "neighbours": {"Ru": "4 Rh at 2.72 Å and 8 Pt at 2.73 Å [cuboctahedron]", "Rh1": "4 Rh at 2.72 Å and 8 Pt (4 at 2.74 and 4 at 2.75 Å) [cuboctahedron]", "Rh2": "4 Rh (2 at 2.72 and 2 at 2.77 Å) and 8 Pt (2 at 2.73, 4 at 2.74 and 2 at 2.75 Å) [cuboctahedron]", "Rh3": "8 Pt (2 at 2.71, 4 at 2.73 and 2 at 2.77 Å), 2 Ru at 2.72 Å and 2 Rh at 2.77 Å [cuboctahedron]", "Pt1": "6 Rh (2 at 2.71, 2 at 2.73 and 2 at 2.75 Å), 2 Ru at 2.73 Å and 4 Pt at 2.74 Å [cuboctahedron]", "Pt2": "7 Rh at 2.73 to 2.77 Å, 1 Ru at 2.73 Å and 4 Pt at 2.74 Å [cuboctahedron]"}, "shortest_distances_of_other_pairs_Å": {"Ru–Ru": 3.87}, "lowest_mixture_of_other_formulas": [{"formula": "RhPt2", "space_group": "Immm", "share_of_atoms": 0.333, "formation_energy_eV_per_atom": -0.028, "structure_is_from": "Alexandria"}, {"formula": "RhPt", "space_group": "I4_1/amd", "share_of_atoms": 0.333, "formation_energy_eV_per_atom": -0.029, "structure_is_from": "Alexandria"}, {"formula": "Ru3Rh5Pt4", "space_group": "Pmm2", "share_of_atoms": 0.333, "formation_energy_eV_per_atom": -0.043, "structure_is_from": "our own calculations"}], "energy_above_that_mixture_meV_per_atom": 21}, "structure": {"cell": {"a": 3.87, "b": 7.752, "c": 11.615}, "sites": [["Ru", "2a", 0, 0, 0], ["Rh", "2d", 0.5, 0, 0.5], ["Rh", "4i", 0, 0, 0.335], ["Rh", "4j", 0.5, 0, 0.1641], ["Pt", "4h", 0, 0.2515, 0.5], ["Pt", "8l", 0, 0.2491, 0.1667]], "relaxed_in": "r²SCAN", "before_relaxation": {"source": "a calculated one from the Alexandria database", "space_group": "Immm", "cell": {"a": 3.899, "b": 7.802, "c": 11.727}, "sites": [["Ru", "2a", 0, 0, 0], ["Rh", "2d", 0.5, 0, 0.5], ["Rh", "4i", 0, 0, 0.3349], ["Rh", "4j", 0.5, 0, 0.1651], ["Pt", "4h", 0, 0.2529, 0.5], ["Pt", "8l", 0, 0.2486, 0.1662]]}}, "run_times": {"relaxation_and_ground_state": ["The learned potential PET-MAD, first guess at the structure, which DFT may not use (12 atoms): 22 s on 4 vCPUs (AMD EPYC).", "r²SCAN single point, 4 runs (12 atoms): from 16 s (48 k-points, spin-polarised) to 52 s (189 k-points, spin-polarised, light settings) on 4 vCPUs (Intel Xeon), summing to 1.8 min.", "r²SCAN single point, 7 runs (spin-polarised): from 12 s (12 atoms, 288 k-points, light settings) to 62 s (24 atoms, 144 k-points, light settings) on 16 vCPUs, summing to 3.7 min.", "r²SCAN relaxation, 5 runs (spin-polarised): from 15 s (12 atoms, 288 k-points, 4 steps) to 80 s (24 atoms, 270 k-points, 4 steps) on 16 vCPUs, summing to 3.2 min.", "r²SCAN single point (24 atoms, 144 k-points, spin-polarised, light settings): 3.2 min on 16 vCPUs (Intel Xeon).", "r²SCAN single point with band energies (24 atoms, 270 k-points, bands at 120 k-points, spin-polarised): 98 s on 16 vCPUs (Intel Xeon).", "r²SCAN single point with density of states (24 atoms, 72 k-points, 576-point k-mesh for the density of states, spin-polarised): 71 s on 16 vCPUs (Intel Xeon).", "r²SCAN+SOC single point with density of states (24 atoms, 72 k-points, 576-point k-mesh for the density of states): 2.4 min on 16 vCPUs (AMD EPYC).", "Together these used 4.2 vCPU-hours."]}}